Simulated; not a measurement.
{"formula": "Zr2Fe2Rh2GaAl", "space_group": "P-4m2", "property": "plasma frequency and Fermi velocity", "method": {"name": "r²SCAN", "program": "The DFT code and BoltzTraP2 26.3.1", "known_error": "In our tests on 28 metals, its plasma frequencies missed the measured ones by 13% in the median and were mostly too high, most of all in the magnets Fe and FeSn, at 1.7 and 2.6 times the measured."}, "notes": ["BoltzTraP2 interpolated the bands from 288 irreducible k-points. The sums over the Fermi surface are at 300 K, without spin–orbit coupling. The plasma frequency is Drude's, unscreened. All electrons are taken to have one mean free path λ, which isn't calculated. Correlations that make electrons heavier are left out.", "These are the figures of the magnetic order that is given, and can change much with that order.", "The remaining notes are on the crystal's structure and ground state.", "r²SCAN puts the magnetic metals Cr, Fe and Co too low in energy beside many of their compounds, so one that has been made can seem unstable, most of all where that element is among its competing phases.", "r²SCAN can give a metal moments that are too large, or that the real one lacks, and can choose the wrong order."], "structure": {"cell": {"a": 4.443, "c": 6.184}, "sites": [["Zr", "1a", 0, 0, 0], ["Zr", "1c", 0.5, 0.5, 0.5], ["Fe", "2g", 0, 0.5, 0.2523], ["Rh", "2g", 0, 0.5, 0.742], ["Ga", "1b", 0.5, 0.5, 0], ["Al", "1d", 0, 0, 0.5]], "relaxed_in": "r²SCAN", "starting_structure": "a calculated one from the Open Quantum Materials Database"}, "values": {"plasma_frequency_eV": 2.9, "rms_fermi_velocity_1e5_m_per_s": 3.61, "resistivity_times_mean_free_path_1e-16_ohm_m2": 22.7, "lowest_plasma_frequency_eV": 2.71, "highest_plasma_frequency_eV": 3.26, "resistivity_times_mean_free_path_along_best_axis_1e-16_ohm_m2": 18.5, "resistivity_times_mean_free_path_along_worst_axis_1e-16_ohm_m2": 25.6}, "ground_state": {"method": "r²SCAN", "program": "dft", "energy_above_hull_meV_per_atom": 137, "magnetic_order": "antiferromagnetic"}, "notes_on_the_results": {"notes": ["The plasma frequency is 2.71 eV in the ab plane and 3.26 along c, with a root mean square of 2.90. On their own k-mesh, these sums have 0.38 states per eV and atom at the Fermi level.", "The resistivity times λ is 25.6 × 10⁻¹⁶ Ω m² in the ab plane and 18.5 along c, with a harmonic mean of 22.7."]}, "run_times": {"this_property": ["r²SCAN single point with band energies, 3 runs (8 atoms, 720 k-points, spin-polarised): from 17 s (bands at 123 k-points) to 52 s (bands at 320 k-points) on 16 vCPUs, summing to 90 s.", "BoltzTraP2, band interpolation and Boltzmann transport, 2 runs (8 atoms, 8 bands): 7 s (123 irreducible k-points) and 9 s (288 irreducible k-points) on 4 vCPUs (Intel Xeon).", "Together these used 25 vCPU-minutes."]}}